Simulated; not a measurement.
{"formula": "W7Mo4Cr", "space_group": "P1", "property": "relaxed structure and formation energy", "method": {"name": "r²SCAN", "program": "dft", "known_error": "On magnetic metals in our tests, it missed measured formation enthalpies by 0.08 eV per atom and volumes by 2% on average. Its competing phases and elements may have used any of our builds. Put on one zero, their energies agreed within 0.13 meV per atom in nine of ten, but about one magnetic run in fifty ended in another state."}, "notes": ["A learned potential took the relaxation's first steps, and DFT finished it. No distortion of lower symmetry was looked for, except any that an order of spins or orbitals brings, so the crystal may be unstable against one.", "The values with spin–orbit coupling rest on a further run, with no atom moved and the spins started along c. All the others leave it out.", "The hull is built from a list of measured and predicted phases of these elements, in the same method. Most of those were relaxed by a learned potential and then loosely by DFT, which in a few left the potential's cell as it was.", "In our tests the cohesive energies of 22 transition metals missed by 0.4 eV per atom on average, and a compound carries its elements' errors in proportion.", "The states at the Fermi level are averaged over about 0.1 eV.", "A label such as W1 counts that element's sites, in the structure's order.", "The formation energy is relative to bcc W, bcc Mo and antiferromagnetic bcc Cr.", "Our list of phases has no other structure of this formula, so none was compared.", "r²SCAN puts the magnetic metals Cr, Fe and Co too low in energy beside many of their compounds, so one that has been made can seem unstable, most of all where that element is among its competing phases. In our tests, the formation energies of CoSb, Co₂P, Zr₂Co, HfCo₂, FeGe, FeSi and Cr₃Si lay about 0.1 to 0.2 eV per atom above measured ones, but those of Pt's alloys with Cr or Fe (CrPt₃, FePt, FePt₃ and Fe₃Pt) lay about as far below.", "r²SCAN can give a metal moments that are too large, or that the real one lacks, and can choose the wrong order."], "structure": {"cell": {"a": 2.726, "b": 7.707, "c": 9.298, "alpha": 106.05, "beta": 95.62, "gamma": 89.99}, "sites": [["W", "1a", 0, 0, 0], ["W", "1a", 0.0839, 0.5781, 0.2472], ["W", "1a", 0.1715, 0.1644, 0.5002], ["W", "1a", 0.2547, 0.7473, 0.751], ["W", "1a", 0.7487, 0.2481, 0.2469], ["W", "1a", 0.8323, 0.8308, 0.5002], ["W", "1a", 0.9153, 0.4132, 0.7536], ["Mo", "1a", 0.4181, 0.9138, 0.2495], ["Mo", "1a", 0.5003, 0.4971, 0.5002], ["Mo", "1a", 0.5875, 0.0835, 0.7531], ["Mo", "1a", 0.6691, 0.6609, 0.0002], ["Cr", "1a", 0.3356, 0.3306, 0.0006]], "relaxed_in": "r²SCAN", "before_relaxation": {"source": "a calculated one from the Alexandria database", "space_group": "P1", "cell": {"a": 2.744, "b": 7.718, "c": 9.327, "alpha": 105.88, "beta": 95.64, "gamma": 90.09}, "sites": [["W", "1a", 0, 0, 0], ["W", "1a", 0.0825, 0.575, 0.2457], ["W", "1a", 0.1674, 0.1627, 0.5005], ["W", "1a", 0.2511, 0.7457, 0.7515], ["W", "1a", 0.7424, 0.2466, 0.2457], ["W", "1a", 0.8293, 0.8288, 0.5], ["W", "1a", 0.9158, 0.4109, 0.755], ["Mo", "1a", 0.4149, 0.9117, 0.249], ["Mo", "1a", 0.4975, 0.495, 0.5], ["Mo", "1a", 0.5818, 0.0828, 0.7543], ["Mo", "1a", 0.6626, 0.6576, 0], ["Cr", "1a", 0.3312, 0.3288, 0.0008]]}}, "values": {"formation_energy_eV_per_atom": 0.05, "energy_above_hull_meV_per_atom": 56, "cohesive_energy_eV_per_atom": 6.76, "band_gap_eV": 0.0, "states_at_fermi_level_per_eV_per_atom": 0.45, "unenhanced_sommerfeld_coefficient_mJ_per_K2_per_mol_of_atoms": 1.05, "density_g_per_cm3": 15.32, "volume_Å3_per_atom": 15.56, "magnetic_order": "antiferromagnetic", "kind_of_order_is_decided_in_this_method": true, "net_moment_μB_per_formula_unit": 0.0, "formation_energy_with_spin_orbit_eV_per_atom": 0.06, "band_gap_with_spin_orbit_eV": 0.0, "states_at_fermi_level_with_spin_orbit_per_eV_per_atom": 0.44, "dimensions_of_bonding": 3, "is_polar": true, "nearest_neighbours_Å": {"W–Cr": 2.69, "W–Mo": 2.69}, "neighbours": {"W1, W2 and W7": "6 Mo (3 at 2.69 to 2.77 and 3 at 3.12 to 3.19 Å), 6 W (4 at 2.70 to 2.75 and 2 at 3.12 to 3.16 Å) and 2 Cr (1 at 2.69 to 2.71 and 1 at 3.11 to 3.12 Å)", "W3, W4 and W6": "6 Mo (3 at 2.72 to 2.75 and 3 at 3.15 to 3.18 Å) and 8 W (5 at 2.73 to 2.76 and 3 at 3.14 to 3.16 Å)", "W5": "2 Cr at 2.69 and 3.12 Å, 8 W (5 at 2.70 to 2.76 and 3 at 3.12 to 3.16 Å) and 4 Mo (2 at 2.74 and 2 at 3.16 Å)", "Mo1": "10 W (5 at 2.72 to 2.74 and 5 at 3.15 to 3.16 Å) and 4 Mo (3 at 2.73 and 1 at 3.15 Å)", "Mo2": "12 W (6 at 2.72 to 2.75 and 6 at 3.15 to 3.18 Å) and 2 Mo at 2.73 Å", "Mo3": "10 W (5 at 2.69 to 2.75 and 5 at 3.13 to 3.18 Å), 2 Cr at 2.70 and 3.12 Å and 2 Mo at 2.73 Å", "Mo4": "8 W (4 at 2.69 to 2.77 and 4 at 3.12 to 3.19 Å), 2 Cr at 2.70 and 3.13 Å and 4 Mo (3 at 2.73 and 1 at 3.15 Å)", "Cr": "8 W (4 at 2.69 to 2.71 and 4 at 3.11 to 3.12 Å), 4 Mo (2 at 2.70, 1 at 3.12 and 1 at 3.13 Å) and 2 Cr at 2.73 Å"}, "lowest_mixture_of_other_formulas": [{"formula": "WMo", "space_group": "Pm-3m", "share_of_atoms": 0.583, "formation_energy_eV_per_atom": -0.008, "structure_is_from": "OQMD"}, {"formula": "W7Mo", "space_group": "R-3m", "share_of_atoms": 0.333, "formation_energy_eV_per_atom": -0.003, "structure_is_from": "Alexandria"}, {"formula": "Cr", "share_of_atoms": 0.083}], "energy_above_that_mixture_meV_per_atom": 56}, "run_times": {"relaxation_and_ground_state": ["The learned potential PET-OMat, first guess at the structure, which DFT may not use (12 atoms): 9 s on 4 vCPUs (AMD EPYC).", "r²SCAN single point, 2 runs (12 atoms, 60 k-points, spin-polarised): 43 to 58 s each on 4 vCPUs (AMD EPYC).", "r²SCAN single point, 21 runs: from 15 s (12 atoms, 192 k-points, light settings) to 6.2 min (48 atoms, 60 k-points, spin-polarised, light settings) on 16 vCPUs (AMD EPYC), summing to 27 min.", "r²SCAN relaxation, 8 runs: from 34 s (12 atoms, 224 k-points, 5 steps) to 4.7 min (24 atoms, 270 k-points, spin-polarised, 6 steps) on 16 vCPUs (AMD EPYC), summing to 15 min.", "r²SCAN single point with band energies (24 atoms, 270 k-points, bands at 292 k-points, spin-polarised): 4.6 min on 16 vCPUs (AMD EPYC).", "r²SCAN single point with density of states (24 atoms, 54 k-points, 432-point k-mesh for the density of states, spin-polarised): 2.2 min on 16 vCPUs (AMD EPYC).", "r²SCAN+SOC single point with density of states (24 atoms, 54 k-points, 432-point k-mesh for the density of states): 10 min on 16 vCPUs (AMD EPYC).", "Together these used 16 vCPU-hours."]}}